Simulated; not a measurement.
{"formula": "BiFe2SnO6", "space_group": "P1", "property": "orbital make-up of the electronic states", "method": {"name": "r²SCAN+U (U = 2.5 eV on Fe), with Löwdin's projections of the states", "program": "our DFT code", "known_error": "In our tests on eleven compounds of Cr to Ni, VASP's U, which acts on other orbitals than our DFT code's, gave the d states 1 to 9 points more of the valence edge, in one made the lowest empty state another band's, and moved the d states' centre up by up to 0.4 eV and the anion's p down by up to 0.6 in the five where those were compared, while another choice of orbitals often changes a share by 10 to 60% of itself."}, "notes": ["Our DFT code projects the states on free atoms' orbitals, made orthogonal by Löwdin's method, and our own script averages over energy, so counts and shares are approximate.", "A shell's centre is the mean energy of the middle 80% of its filled states, over all its element's atoms, and its marks are the means around their 10% and 90% points. Its count includes its share of the bonds, so a formally empty shell has one too.", "What a shell has below the lowest energy that is counted, as in the 2s bands of N, O and F, is left out, so its count can be short.", "Energies are from the valence-band top, and states are counted down to −12 eV, or −17 for Bi 6s and Sn 5s. A shell may have gaps between its marks, so its centre is a mean and needn't be a level. Weight in a distant band can pull a mark far out, and the centre too.", "The U lowers the filled states of the shell that it acts on and raises the empty ones, so these figures depend on its size.", "The shares of the highest filled and the lowest empty state are means over any states that are degenerate with them. Those within 0.3 eV can differ, since a flatter band nearby can outweigh that state.", "The rest of the states lies in shells that aren't named, such as most elements' outer s, or in no orbital, as between the atoms. Most metals' empty p shells aren't projected on, so their neighbours' counts and shares take in part of that weight.", "These states are calculated without spin–orbit coupling, which would split Bi 6p and Sn 5p.", "The remaining notes are on the crystal's structure and ground state.", "In our tests on oxides, the gap in r²SCAN with a U missed measured ones by 0.5 eV on average, and was about as often too wide as too narrow.", "r²SCAN+U can choose the wrong magnetic order, or give one to a crystal that really has none."], "caution": "The crystal's structure or ground state is in some doubt; see the notes after the results.", "values": {"filled_shells": {"Bi 6s": {"electrons_per_atom": 1.8, "centre_eV": -9.14, "lower_mark_eV": -10.9, "upper_mark_eV": -1.2}, "Bi 6p": {"electrons_per_atom": 1.3, "centre_eV": -5.04, "lower_mark_eV": -7.0, "upper_mark_eV": -3.1}, "Fe 3d": {"electrons_per_atom": 5.9, "centre_eV": -4.92, "lower_mark_eV": -7.7, "upper_mark_eV": -1.1}, "Sn 5s": {"electrons_per_atom": 0.7, "centre_eV": -7.63, "lower_mark_eV": -8.7, "upper_mark_eV": -5.3}, "Sn 5p": {"electrons_per_atom": 0.9, "centre_eV": -5.21, "lower_mark_eV": -6.9, "upper_mark_eV": -3.1}, "O 2p": {"electrons_per_atom": 5.1, "centre_eV": -3.89, "lower_mark_eV": -6.7, "upper_mark_eV": -1.7}}, "shares_within_0.3_eV_of_the_valence_band_top_percent": {"Fe 3d": 84, "O 2p": 14, "the rest": 1}, "shares_within_0.3_eV_of_the_conduction_band_bottom_percent": {"Fe 3d": 76, "Sn 5s": 7, "O 2p": 6, "Bi 6p": 4, "the rest": 6}, "shares_of_the_highest_filled_state_percent": {"Fe 3d": 82, "O 2p": 16, "Bi 6s": 1, "the rest": 1}, "shares_of_the_lowest_empty_state_percent": {"Fe 3d": 68, "Sn 5s": 9, "Bi 6p": 9, "O 2p": 4, "the rest": 9}, "other_spins_edge_below_the_valence_band_top_eV": 0.69, "other_spins_edge_above_the_conduction_band_bottom_eV": 1.03, "top_and_bottom_have_opposite_spins": true}, "structure": {"cell": {"a": 5.4, "b": 5.399, "c": 5.748, "alpha": 91.05, "beta": 117.03, "gamma": 119.78}, "sites": [["Bi", "1a", 0, 0, 0], ["Fe", "1a", 0.5465, 0.2703, 0.8335], ["Fe", "1a", 0.564, 0.7837, 0.3548], ["Sn", "1a", 0.9659, 0.4855, 0.4596], ["O", "1a", 0.0511, 0.1856, 0.6374], ["O", "1a", 0.0881, 0.4507, 0.1671], ["O", "1a", 0.4418, 0.8814, 0.6422], ["O", "1a", 0.5147, 0.0705, 0.1699], ["O", "1a", 0.7046, 0.6319, 0.158], ["O", "1a", 0.7516, 0.5787, 0.6364]], "relaxed_in": "r²SCAN+U (U = 2.5 eV on Fe)", "starting_structure": "a calculated one from the Alexandria database"}, "ground_state": {"method": "r²SCAN+U", "program": "our DFT code", "energy_above_hull_meV_per_atom": 85, "magnetic_order": "ferrimagnetic"}, "notes_on_the_results": {"notes": ["The remaining notes are on the crystal's structure and ground state.", "The electrons with a U may settle in several states, and this is the lowest that a search found in this cell."]}, "run_times": {"this_property": ["Our DFT code, r²SCAN+U single point with density of states (10 atoms, 210 k-points, 2,184-point k-mesh for the density of states, spin-polarised): 3.2 min on 16 vCPUs (AMD EPYC)."]}}